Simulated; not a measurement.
{"material": "amorphous Si₅₆C₂₆H₁₃N₅ at 2.048 g/cm³", "family": "covalent amorphous films", "design": {"base": "Si", "second": "H", "second_percent": 13, "third": "N", "third_percent": 5, "fourth": "C", "fourth_percent": 26, "packing": 84}, "nominal_atomic_percent": {"C": 26.0, "H": 13.0, "N": 5.0, "Si": 56.0}, "method": "One cell of this glass, which learned potentials quenched from the melt and DFT then relaxed. One cell's values scatter about the glass's. Springs hindered gas molecules from forming while it was hot, and where there is Si they also hinder any O from bonding to C or H. The density is an input. So fast a quench leaves far more dangling bonds than a real film has, and the composition may really crystallise or unmix. VASP then calculated the cells in r²SCAN+rVV10 at one k-point, without spin. A cell counts as relaxed if no force is over 0.15 eV/Å. A learned potential proposes how the ions follow a strain or a field, and directions in which it slides are pinned. That can leave one cell's modulus a fifth too high. The moduli are Voigt's averages, an upper bound. Neighbours are counted within 0.4 Å of the sum of their covalent radii but not across four-membered rings, and their means are over the atoms other than hydrogen. The mean bond length averages each kind of bond's median, and leaves out bonds to hydrogen. The formation energy is from the elements' crystals and molecules, whose runs had their own cutoff and k-meshes, with no correction. The electrons' responses are plain r²SCAN's. The spectrum is of independent electrons on a finer mesh, with the empty bands raised by HSE06's shift. The index is at 633 nm, from ε∞ in a finite field, with that spectrum's dispersion. A defect's absorption can pull a cell's index below √ε∞.", "check_against_measurements": {"summary": "Against measurements on deposited films, at their measured densities, this method's mean error, and its root-mean-square error in a change, were: Young's modulus 15% high and 31% (9 cases, and 4 with no value); index 31% high and 76% (10 cases, and 7 with no value); dielectric constant κ 4% low and 23% (13 cases, and 1 with no value). Over amorphous materials of all sorts, they were 1% high and 2% for 50 bond lengths, and 1% high and 13% for 53 coordination numbers. The index did no better than predicting no change. No formation energy or thermal conductivity was compared.", "properties": {"Young's modulus": {"bar": "missed, with an error in a change of 31%, against a bar of 22% and 143% for predicting no change", "least_change_taken_as_resolved": "37%"}, "dielectric constant κ": {"bar": "missed, with an error in a change of 23%, against a bar of 15% and 40% for predicting no change", "least_change_taken_as_resolved": "27%"}, "mean bond length": {"bar": "missed, with an error in a change of 2.7% among films, against a bar of 2% and 22% for predicting no change", "least_change_taken_as_resolved": "4%"}, "mean coordination number": {"bar": "missed, with an error in a change of 13% (15% among films), against a bar of 10% and 69% for predicting no change", "least_change_taken_as_resolved": "17%"}}, "failed": {"refractive index": "an error in a change of 76%, against a bar of 3.5% and 18% for predicting no change"}}, "atoms_in_the_cell": {"C": 29, "H": 14, "N": 6, "Si": 62}, "density_g_per_cm3": 2.048, "youngs_modulus_gpa": 103.34, "mean_coordination": 3.856, "mean_bond_length_angstrom": 2.015, "formation_energy_ev_per_atom": 0.129, "pressure_gpa": -2.386, "static_dielectric_constant": 11.056, "refractive_index": 2.858, "bulk_modulus_gpa": 57.841, "shear_modulus_gpa": 42.978, "electronic_dielectric_constant": 7.901, "hse06_gap_between_levels_at_gamma_ev": 0.95, "failures": [], "structure_from_the_learned_potential": {"cubic_cell_side_angstrom": 12.105, "positions_angstrom": {"C": [[7.295, 8.998, 0.253], [0.322, 9.102, 7.568], [6.412, 5.319, 11.731], [7.713, 7.053, 9.512], [6.337, 9.808, 9.487], [10.691, 6.866, 9.507], [0.161, 9.561, 10.21], [4.929, 0.181, 10.331], [8.735, 4.459, 9.842], [10.159, 8.918, 1.563], [1.788, 4.648, 11.646], [1.646, 6.797, 8.958], [10.108, 1.885, 10.564], [3.161, 9.633, 8.884], [7.482, 1.63, 8.653], [10.096, 11.711, 9.133], [8.672, 7.003, 5.428], [10.681, 11.56, 0.057], [6.082, 4.579, 8.8], [9.213, 6.528, 0.002], [7.547, 5.509, 2.47], [6.912, 10.021, 6.24], [0.078, 7.134, 0.166], [3.612, 4.565, 9.777], [2.514, 8.033, 11.534], [4.75, 7.334, 10.106], [7.805, 11.903, 11.258], [9.23, 8.931, 7.759], [6.355, 7.436, 7.357]], "H": [[10.314, 5.135, 2.176], [1.106, 8.844, 4.837], [2.287, 6.389, 1.671], [0.459, 0.951, 9.699], [0.396, 5.791, 6.728], [5.822, 0.915, 0.764], [1.254, 0.431, 6.294], [11.228, 4.324, 8.556], [11.323, 7.04, 4.438], [6.312, 2.094, 6.276], [5.517, 3.781, 5.0], [11.244, 1.889, 7.919], [0.23, 3.816, 1.628], [10.433, 2.764, 5.639]], "N": [[11.143, 4.53, 11.444], [9.294, 9.305, 10.694], [6.71, 2.518, 11.063], [8.824, 3.673, 0.489], [7.6, 8.427, 3.348], [5.903, 6.383, 4.604]], "Si": [[1.591, 8.646, 6.237], [8.892, 12.059, 0.718], [8.023, 11.514, 5.722], [6.174, 8.006, 9.136], [11.46, 10.444, 1.434], [1.681, 6.475, 7.062], [6.264, 0.835, 11.455], [4.365, 4.125, 8.141], [7.652, 1.614, 6.733], [10.054, 5.253, 8.596], [8.192, 2.116, 3.469], [6.959, 3.615, 0.254], [8.974, 8.388, 0.268], [10.899, 6.261, 11.335], [0.324, 3.663, 0.148], [9.2, 9.221, 3.158], [10.785, 9.227, 6.744], [9.769, 3.601, 11.031], [7.237, 3.283, 9.5], [3.633, 5.515, 6.384], [9.244, 8.048, 9.352], [3.525, 1.478, 10.285], [1.801, 6.424, 0.266], [4.828, 4.979, 4.414], [3.0, 7.861, 9.657], [3.773, 1.765, 7.977], [1.308, 10.275, 8.771], [10.649, 10.54, 10.54], [7.464, 6.761, 3.939], [4.291, 8.574, 11.63], [9.054, 5.292, 1.409], [4.594, 10.39, 10.08], [8.992, 3.148, 5.524], [0.1, 7.91, 9.063], [1.808, 4.974, 9.721], [5.165, 5.502, 10.283], [9.383, 2.176, 1.467], [11.178, 1.155, 9.201], [8.728, 0.729, 9.884], [5.265, 9.571, 5.424], [11.112, 1.384, 0.017], [6.814, 10.78, 7.962], [9.294, 10.855, 7.682], [6.642, 3.717, 2.544], [8.857, 5.41, 6.503], [7.158, 5.899, 8.02], [8.14, 11.425, 3.178], [6.294, 9.645, 3.178], [5.76, 0.658, 8.607], [11.769, 7.927, 1.848], [7.825, 8.346, 6.608], [6.01, 6.048, 1.37], [5.178, 7.259, 5.96], [0.83, 8.855, 11.816], [7.524, 10.065, 10.948], [2.233, 12.089, 7.334], [3.363, 10.04, 6.919], [3.373, 3.644, 11.407], [4.401, 4.434, 2.159], [10.225, 7.949, 4.866], [5.857, 8.448, 1.194], [7.966, 5.906, 10.868]]}}, "structure_relaxed_by_dft": {"cubic_cell_side_angstrom": 12.105, "positions_angstrom": {"C": [[7.305, 9.001, 0.239], [0.311, 9.155, 7.567], [6.424, 5.321, 11.728], [7.72, 7.032, 9.493], [6.348, 9.807, 9.461], [10.699, 6.869, 9.509], [0.159, 9.557, 10.217], [4.941, 0.15, 10.327], [8.753, 4.458, 9.826], [10.166, 8.935, 1.555], [1.78, 4.64, 11.66], [1.643, 6.828, 8.937], [10.108, 1.885, 10.548], [3.174, 9.669, 8.863], [7.522, 1.608, 8.64], [10.101, 11.701, 9.129], [8.663, 6.977, 5.421], [10.709, 11.558, 0.064], [6.094, 4.563, 8.789], [9.225, 6.534, 12.103], [7.546, 5.518, 2.459], [6.907, 9.991, 6.236], [0.092, 7.151, 0.171], [3.657, 4.55, 9.83], [2.538, 8.034, 11.513], [4.773, 7.332, 10.085], [7.807, 11.896, 11.253], [9.238, 8.908, 7.753], [6.358, 7.411, 7.348]], "H": [[10.324, 5.168, 2.195], [1.087, 8.833, 4.831], [2.38, 6.353, 1.666], [0.45, 1.132, 9.436], [0.383, 5.778, 6.721], [5.835, 0.917, 0.775], [1.247, 0.514, 6.331], [11.251, 4.335, 8.535], [11.334, 6.988, 4.501], [6.313, 2.016, 6.281], [5.443, 3.709, 5.015], [10.941, 1.91, 7.809], [0.242, 3.803, 1.645], [10.411, 2.775, 5.564]], "N": [[11.157, 4.527, 11.425], [9.288, 9.303, 10.678], [6.718, 2.518, 11.049], [8.836, 3.69, 0.483], [7.574, 8.374, 3.375], [5.874, 6.327, 4.614]], "Si": [[1.57, 8.667, 6.232], [8.879, 12.048, 0.731], [8.055, 11.465, 5.655], [6.197, 8.009, 9.114], [11.396, 10.525, 1.561], [1.669, 6.481, 7.027], [6.259, 0.826, 11.453], [4.372, 4.086, 8.155], [7.686, 1.581, 6.715], [10.076, 5.265, 8.588], [8.106, 2.12, 3.464], [6.978, 3.614, 0.241], [8.987, 8.397, 0.263], [10.91, 6.271, 11.348], [0.297, 3.649, 0.159], [9.168, 9.18, 3.137], [10.766, 9.142, 6.748], [9.776, 3.602, 11.019], [7.263, 3.272, 9.484], [3.628, 5.502, 6.41], [9.238, 8.036, 9.354], [3.247, 1.166, 10.449], [1.798, 6.461, 0.303], [4.795, 4.928, 4.417], [3.042, 7.929, 9.64], [3.736, 1.744, 8.163], [1.312, 10.339, 8.805], [10.653, 10.553, 10.543], [7.434, 6.718, 3.945], [4.333, 8.563, 11.626], [9.071, 5.323, 1.411], [4.619, 10.387, 10.093], [8.966, 3.147, 5.495], [0.076, 7.958, 9.092], [2.075, 5.35, 9.996], [5.224, 5.511, 10.27], [9.364, 2.18, 1.483], [11.108, 1.205, 9.104], [8.736, 0.718, 9.905], [5.233, 9.579, 5.426], [11.083, 1.36, 12.102], [6.829, 10.768, 7.939], [9.242, 10.844, 7.714], [6.648, 3.745, 2.523], [8.877, 5.394, 6.499], [7.174, 5.879, 8.003], [8.188, 11.348, 3.195], [6.328, 9.638, 3.19], [5.776, 0.661, 8.611], [11.855, 8.057, 1.856], [7.817, 8.327, 6.601], [6.038, 6.107, 1.347], [5.165, 7.257, 5.954], [0.844, 8.876, 11.848], [7.528, 10.059, 10.936], [2.226, 0.013, 7.344], [3.355, 10.057, 6.903], [3.348, 3.509, 11.427], [4.432, 4.508, 2.108], [10.213, 7.907, 4.836], [5.875, 8.473, 1.194], [7.989, 5.902, 10.863]]}}, "run_times": ["melt and quenches on learned NEPs in LAMMPS, and an anneal on PET-MAD-S 1.6, 6 runs (109 to 112 atoms): 2,780 to 6,064 s each on 4 vCPUs (AMD EPYC, Intel Xeon).", "r²SCAN+rVV10 relaxation in VASP, 5 runs (111 to 112 atoms): 785 to 1,729 s each on 16 vCPUs (AMD EPYC, Intel Xeon).", "r²SCAN response to a field in VASP, 2 runs (111 to 112 atoms): 937 to 3,113 s each on 16 vCPUs (AMD EPYC, Intel Xeon).", "r²SCAN response to a field in VASP (again, by damped steps, as the Born charges had missed their sum rule) (111 atoms): 5,376 s on 16 vCPUs (AMD EPYC).", "r²SCAN+rVV10 force constants in VASP, 2 runs (111 to 112 atoms): 782 to 1,341 s each on 16 vCPUs (AMD EPYC, Intel Xeon).", "r²SCAN+rVV10 elastic constants in VASP, 5 runs (111 to 112 atoms): 1,649 to 2,069 s each on 16 vCPUs (AMD EPYC).", "HSE06 levels in VASP, 4 runs (111 to 112 atoms): 130 to 164 s each on 16 vCPUs (AMD EPYC).", "r²SCAN optical spectrum in VASP, 4 runs (111 to 112 atoms): 666 to 824 s each on 16 vCPUs (AMD EPYC).", "r²SCAN response to a field in VASP, with no result, 2 runs: 57 to 137 s each on 16 vCPUs (AMD EPYC, Intel Xeon)."]}